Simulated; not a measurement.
{"formula": "RbLuMnTe3", "space_group": "Cmcm", "property": "altermagnetism and spin splitting", "method": {"name": "r²SCAN+rVV10", "program": "dft", "known_error": "Its classing of a given order agreed with a second analysis for all 137 antiferromagnets in our tests, so it is as sure as the calculated order and structure."}, "notes": ["In the calculated order, spins are opposed in all of the Mn–Mn pairs at 4.35 Å and in none at 5.88 Å. The real crystal's pattern can be another.", "The values leave out spin–orbit coupling.", "The remaining notes are on the crystal's structure and ground state.", "Without a U, the gap in r²SCAN+rVV10 of a compound with moments on an open d shell can be several times too narrow.", "With spin–orbit coupling a gap in r²SCAN+rVV10 is usually too narrow, so it needn't be nearer the real one than the gap without.", "r²SCAN+rVV10 can choose the wrong magnetic order, or give one to a crystal that really has none."], "caution": "The crystal's structure or ground state is in some doubt; see the notes after the results.", "values": {"is_altermagnet": false, "largest_spin_moment_within_a_sphere_μB": 4.23}, "structure": {"cell": {"a": 4.354, "b": 15.993, "c": 11.491}, "sites": [["Rb", "4c", 0, 0.2527, 0.25], ["Lu", "4a", 0, 0, 0], ["Mn", "4c", 0, 0.5387, 0.25], ["Te", "4c", 0, 0.9355, 0.25], ["Te", "8f", 0, 0.3727, 0.5521]], "relaxed_in": "r²SCAN+rVV10", "starting_structure": "a calculated one, made by putting other elements into a structure from the Materials Project or the Crystallography Open Database and relaxing it with the learned potential PET-OMat"}, "ground_state": {"method": "r²SCAN+rVV10", "program": "dft", "energy_above_hull_meV_per_atom": 0, "magnetic_order": "antiferromagnetic"}, "notes_on_the_results": {"notes": ["It isn't an altermagnet, since a translation takes one spin's atoms to the other's, which makes the two spins' bands the same at every k-point. None of the orders that were searched is one.", "The remaining notes are on the crystal's structure and ground state.", "The ground state's band edges weren't searched for again with spin–orbit coupling, so its gap with that may be too wide."]}}